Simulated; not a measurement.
{"series": "recombinative desorption, as the crystal changes (reaction: Cl* + H* → HCl(g); face: (001)-2×1; cover of the other sites: H; strain: that of growth on Si; at neighbouring atoms of two dimers in one row (Si–Cl and Si–H))", "what_changes": "the crystal", "about": "These values are gathered from the members' own records, and the series may have further members that aren't given here. A pair of members is compared in the methods that have both. The methods disagree on it if two put it in opposite orders, each by more than any stated margin, and it's otherwise too close to tell if one is within that margin. Signs are counted likewise. A percentage is null where the mean size is within the margin. Agreement between methods doesn't show that they're right.", "quantities": [{"quantity": "the reaction energy, in eV", "methods_and_checks": [{"for": ["Si", "Si₀.₂₅Ge₀.₇₅", "Si₀.₇₅Ge₀.₂₅"], "about": "Plane-wave PAW DFT on slabs in the DFT code, with no zero-point terms. A learned potential proposed the structures, r²SCAN+rVV10 converged them, and any other method is a single point on those. This sort of step missed our check against measurements. Against 6 measured barriers to the desorption of H₂ from Si, Ge and diamond, and of HCl and HBr from Ge, with zero-point terms added and the lowest of our mechanisms for each, r²SCAN+rVV10 was off by 0.33 eV on average (15% of their mean size), and too high in 4. On the same structures the error was 0.34 eV (15%) in HSE06-D3(BJ), 0.43 eV (19%) in rev-vdW-DF2, 0.49 eV (21%) in RPBE. Of 8 differences over 0.3 eV between those cases, r²SCAN+rVV10 had the right sign in 8, and was off by 0.63 eV (39%) on average. Most of the references rest on desorption peaks with an assumed prefactor, and are uncertain by about 15%. The largest misses, on diamond, are each for one mechanism. RPBE has no dispersion term, so can put a state that dispersion binds, as it does a large adsorbed molecule, far too high. The methods' agreement is therefore also counted without it."}, {"for": ["Si₀.₅Ge₀.₅"], "about": "Plane-wave PAW DFT on slabs in the DFT code, with no zero-point terms. A learned potential proposed the structures, r²SCAN+rVV10 converged them, and any other method is a single point on those. This sort of step missed our check against measurements. Against 6 measured barriers to the desorption of H₂ from Si, Ge and diamond, and of HCl and HBr from Ge, with zero-point terms added and the lowest of our mechanisms for each, r²SCAN+rVV10 was off by 0.33 eV on average (15% of their mean size), and too high in 4. On the same structures the error was 0.34 eV (15%) in HSE06-D3(BJ), 0.43 eV (19%) in rev-vdW-DF2, 0.49 eV (21%) in RPBE. Of 8 differences over 0.3 eV between those cases, r²SCAN+rVV10 had the right sign in 8, and was off by 0.63 eV (39%) on average. Most of the references rest on desorption peaks with an assumed prefactor, and are uncertain by about 15%. The largest misses, on diamond, are each for one mechanism. RPBE has no dispersion term, so can put a state that dispersion binds, as it does a large adsorbed molecule, far too high. The methods' agreement is therefore also counted without it. A value “on a cluster” is a hybrid's on the slab, corrected to the named method on a cluster that is cut from it, and so isn't independent of that hybrid's."}], "members": [{"member": "Si", "r²SCAN+rVV10": 3.16, "HSE06-D3(BJ)": 3.15, "rev-vdW-DF2": 3.1, "RPBE": 2.75, "ωB97M-V": 3.51}, {"member": "Si₀.₂₅Ge₀.₇₅", "r²SCAN+rVV10": 3.24, "HSE06-D3(BJ)": 3.23, "rev-vdW-DF2": 3.13, "RPBE": 2.79}, {"member": "Si₀.₅Ge₀.₅", "note": "Its own record lists a doubt.", "r²SCAN+rVV10": 3.23, "HSE06-D3(BJ)": 3.22, "rev-vdW-DF2": 3.15, "RPBE": 2.8}, {"member": "Si₀.₇₅Ge₀.₂₅", "r²SCAN+rVV10": 3.2, "HSE06-D3(BJ)": 3.2, "rev-vdW-DF2": 3.13, "RPBE": 2.78, "ωB97M-V": 3.56}], "agreement": {"margin": 0.03, "all methods but RPBE": {"on_each_member's_sign": {"agree": 4, "disagree": 0}, "on_each_pair's_order": {"agree": 1, "disagree": 0, "too_close_to_tell": 5}}, "all methods": {"on_each_member's_sign": {"agree": 4, "disagree": 0}, "on_each_pair's_order": {"agree": 1, "disagree": 0, "too_close_to_tell": 5}}, "HSE06-D3(BJ) against r²SCAN+rVV10": {"on_each_member's_sign": {"agree": 4, "disagree": 0}, "on_each_pair's_order": {"agree": 3, "disagree": 0, "too_close_to_tell": 3}, "mean_difference": -0.0075, "mean_absolute_difference_as_percent_of_the_mean_size": 0.2, "mean_absolute_difference_in_changes_between_members_as_percent_of_their_mean_size": 11.1}, "rev-vdW-DF2 against r²SCAN+rVV10": {"on_each_member's_sign": {"agree": 4, "disagree": 0}, "on_each_pair's_order": {"agree": 1, "disagree": 0, "too_close_to_tell": 5}, "mean_difference": -0.08, "mean_absolute_difference_as_percent_of_the_mean_size": 2.5, "mean_absolute_difference_in_changes_between_members_as_percent_of_their_mean_size": 59.3}, "ωB97M-V against r²SCAN+rVV10": {"on_each_member's_sign": {"agree": 2, "disagree": 0}, "on_each_pair's_order": {"agree": 1, "disagree": 0}, "mean_difference": 0.355, "mean_absolute_difference_as_percent_of_the_mean_size": 11.2, "mean_absolute_difference_in_changes_between_members_as_percent_of_their_mean_size": 25.0}, "RPBE against r²SCAN+rVV10": {"on_each_member's_sign": {"agree": 4, "disagree": 0}, "on_each_pair's_order": {"agree": 2, "disagree": 0, "too_close_to_tell": 4}, "mean_difference": -0.428, "mean_absolute_difference_as_percent_of_the_mean_size": 13.3, "mean_absolute_difference_in_changes_between_members_as_percent_of_their_mean_size": 48.1}}}]}